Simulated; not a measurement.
{"formula": "Na2In2ZrS6", "space_group": "C2/m", "property": "effective masses", "method": {"name": "r²SCAN without spin–orbit coupling or phonons, as the bare bands' conductivity masses, averaged over each edge's carriers at 300 K", "program": "The DFT code and BoltzTraP2 26.3.1", "known_error": "In our tests against HSE06 with spin–orbit coupling, r²SCAN's mean masses were 8% off for the electrons of 12 semiconductors and 13% off for the holes of nine, which were mostly too light."}, "notes": ["A carrier's mass is the harmonic mean over directions.", "The distance to the next band is the least at one k-point, among the states within 0.1 eV of the edge.", "Values are capped at 50 mₑ. A heavier mass is only rough, and the interpolation's noise can make it far too light.", "Coordinates of k are in the reciprocal axes of the conventional cell.", "The remaining notes are on the crystal's structure and ground state.", "The gap in r²SCAN is typically 20 to 30% too narrow, by our tests."], "values": {"electron_mass_mₑ": 0.63, "electron_masses_by_direction_mₑ": {"along a": 0.36, "along b": 0.5, "normal to the ab plane": "over 50"}, "electron_density_of_states_mass_mₑ": 2.7, "effective_density_of_conduction_states_at_300_K_per_cm3": 1.1e+20, "conduction_bottom_at": "zone-boundary point k = (0.5, 0.5, −0.5)", "distance_to_the_next_conduction_band_eV": 0.9, "hole_mass_mₑ": 1.3, "hole_masses_by_direction_mₑ": {"along b": 0.63, "at 14° from the normal to the bc plane": 2.3, "at 14° from c": 5.0}, "hole_density_of_states_mass_mₑ": 3.7, "effective_density_of_valence_states_at_300_K_per_cm3": 1.8e+20, "valence_top_at": "zone-boundary point k = (0, 1, 0)", "distance_to_the_next_valence_band_eV": 0.05}, "structure": {"cell": {"a": 6.574, "b": 11.252, "c": 7.114, "beta": 108.45}, "sites": [["Na", "4g", 0, 0.1691, 0], ["In", "4h", 0, 0.3319, 0.5], ["Zr", "2c", 0, 0, 0.5], ["S", "4i", 0.2544, 0, 0.2863], ["S", "8j", 0.2362, 0.1647, 0.7187]], "relaxed_in": "r²SCAN", "starting_structure": "a calculated one from the Alexandria database"}, "ground_state": {"method": "r²SCAN", "program": "dft", "energy_above_hull_meV_per_atom": 29, "magnetic_order": "none"}, "notes_on_the_results": {"notes": ["Electrons, whose edge lies at the zone-boundary point k = (0.5, 0.5, −0.5): 0.36 mₑ along a, 0.50 along b and 73 normal to the ab plane, with a harmonic mean of 0.63. Their density-of-states mass, with all bands and valleys, is 2.75 mₑ. At the edge's own wavevector, the next band lies 1.17 eV higher. Among the states within 0.1 eV of the edge, that vertical distance falls to about 0.90 eV."]}, "run_times": {"this_property": ["r²SCAN single point with band energies, 2 runs (11 atoms, 36 k-points): 5 s (bands at 1 k-point) and 17 s (bands at 72 k-points) on 4 vCPUs (Intel Xeon).", "r²SCAN single point with band energies, 4 runs (11 atoms, 36 k-points): from 9 s (bands at 320 k-points) to 13 s (bands at 264 k-points) on 16 vCPUs (Intel Xeon), summing to 44 s.", "BoltzTraP2, band interpolation and Boltzmann transport (11 atoms, 6 bands, 555 irreducible k-points): 7 s on 4 vCPUs (AMD EPYC).", "Together these used 14 vCPU-minutes."]}}